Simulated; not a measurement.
{"formula": "NbWB3", "space_group": "Cmcm", "property": "surface energy and work function", "of": {"face": "(0 1 0)", "termination": "W, with B at 0.62 Å beneath it as cut"}, "method": {"name": "r²SCAN on a slab", "program": "dft", "known_error": "In our r²SCAN tests, work functions were 0.2 eV too low on average and up to 0.7 (37 faces of 16 crystals), and five elements' mean surface energies within 21% of measurement; compounds' are untested."}, "notes": ["The surface stress is rough: in our test on one face of a metal, it went from 0.8 to 1.9 N/m with the mesh and the thickness.", "The cut breaks 39.7 W–W (2.89 Å) and 19.9 W–B (2.45 Å) bonds per nm², for the two new faces together.", "The slab is bare and stoichiometric. A learned potential (PET-OMat) chose its cut and starting positions, from which r²SCAN relaxed it. A reconstruction may have been missed, and no other thickness was tried.", "The values leave out spin–orbit coupling."], "values": {"surface_energy_J_per_m2": 3.11, "work_function_eV": 4.17, "tensile_surface_stress_averaged_over_directions_N_per_m": 3.4, "outer_atoms_move_out_from_slab_middle_A": {"W": -0.1}}, "structure": {"cell": {"a": 3.247, "b": 19.192, "c": 3.101}, "sites": [["Nb", "4c", 0, 0.0713, 0.25], ["W", "4c", 0, 0.7976, 0.25], ["B", "4c", 0, 0.3819, 0.25], ["B", "4c", 0, 0.4768, 0.25], ["B", "4c", 0, 0.6701, 0.25]], "relaxed_in": "r²SCAN", "starting_structure": "a calculated one, made by putting other elements into a structure from the Materials Project or the Crystallography Open Database and relaxing it with the learned potential PET-OMat", "slab": {"atoms": 20, "thickness_A": 19.2, "surface_cell": {"a": 3.1, "b": 3.25, "gamma": 90.0}}}, "ground_state": {"method": "r²SCAN", "program": "dft", "energy_above_hull_meV_per_atom": 0, "magnetic_order": "none"}, "run_times": {"this_property": ["The learned potential PET-OMat, first guess at the structure, which DFT may not use (10 atoms): 8 s on 4 vCPUs (AMD EPYC).", "The learned potential PET-OMat, screening and relaxations of candidate slabs, 3 runs (at most 112 atoms): from 46 s (1 face) to 3.1 min (14 faces) on 16 vCPUs (AMD EPYC), summing to 5.1 min.", "r²SCAN relaxation in a fixed cell (50 atoms, 36 k-points, cell with vacuum, 7 steps): 5 s on one H100 GPU.", "r²SCAN relaxation in a fixed cell, 2 runs (cell with vacuum): 27 s (20 atoms, 144 k-points, 7 steps) and 66 s (40 atoms, 48 k-points, 6 steps) on 16 vCPUs (Intel Xeon).", "r²SCAN single point, 5 runs: from 19 s (10 atoms, 2,142 k-points) to 54 s (50 atoms, 78 k-points, cell with vacuum) on 16 vCPUs, summing to 2.5 min.", "r²SCAN single point (10 atoms, 2,418 k-points): 2.6 min on 4 vCPUs (AMD EPYC 7R32).", "Together these used 2.6 vCPU-hours and 5 s of an H100.", "These runs were for 3 cuts of its faces together."]}}